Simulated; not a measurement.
{"formula": "Li3BN2", "space_group": "P2_1/c", "property": "large polarons", "method": {"name": "r²SCAN, by Fröhlich's model and Feynman's solution of it, from the band masses, the Born charges and the vibrations at Γ", "program": "dft", "known_error": "In our tests on six simple semiconductors and halides, the electrons' coupling lay within 20% of the value that follows from measurements in five (listed by Devreese, arXiv:cond-mat/0004497) and was half of it in CuCl (whose measured phonon we took from memory), and holes, edges of d or f bands and compounds of Pb, Bi or Po weren't tested."}, "notes": ["Masses are in electron masses, at the polar phonons' energy from each band edge, and α is the Fröhlich coupling. The model leaves out short-range forces, which can trap a carrier whatever its α.", "Here k is in the reciprocal vectors of the cell that is given.", "The remaining notes are on the crystal's structure and ground state.", "The gap in r²SCAN is typically 20 to 30% too narrow, by our tests."], "structure": {"cell": {"a": 5.105, "b": 7.039, "c": 6.722, "beta": 112.85}, "sites": [["Li", "4e", 0.2428, 0.2078, 0.3136], ["Li", "4e", 0.2487, 0.5126, 0.1247], ["Li", "4e", 0.2503, 0.5167, 0.5012], ["B", "4e", 0.2851, 0.6803, 0.8239], ["N", "4e", 0.0652, 0.5618, 0.7813], ["N", "4e", 0.4938, 0.2032, 0.1338]], "relaxed_in": "r²SCAN", "starting_structure": "a calculated one from the Materials Project"}, "values": {"electron_frohlich_coupling": null, "electron_polaron_binding_meV": null, "electron_polaron_mass_m_e": null, "hole_frohlich_coupling": 4.42, "hole_polaron_binding_meV": 321, "hole_polaron_mass_m_e": null, "mean_longitudinal_polar_phonon_meV": 68}, "ground_state": {"method": "r²SCAN", "program": "dft", "energy_above_hull_meV_per_atom": 0, "magnetic_order": "none"}, "notes_on_the_results": {"notes": ["ε∞ is 3.54 and ε₀ is 9.63, and 1/ε∞ − 1/ε₀, as a mean over directions, is 0.178. The longitudinal polar modes that screen most lie between 29 and 82 meV.", "Electrons, at Γ: the conductivity mass is 0.63, and α uses ⟨√m⟩² = 0.62. Summed over the polar modes, α is 2.03, and with a mean phonon of 69 meV the length √(ħ/2mω) is 9.4 Å. The polaron is bound by 143 meV, and its mass is 0.95. Many carriers would lie further from the edge than the band was followed, so the conductivity mass and the polaron's mass are rough. None of these numbers for the electrons counts as a value, since in r²SCAN another valley at a point near k = (0.3, 0, −0.01), or a flat stretch of the band, lies within 0.05 eV of their edge, and the model leaves that out.", "Holes, at the zone-boundary point k = (0.5, 0, 0): the conductivity mass is 2.6, and α uses ⟨√m⟩² = 2.9. Summed over the polar modes, α is 4.42, and with a mean phonon of 68 meV the length √(ħ/2mω) is 4.4 Å. The polaron is bound by 321 meV, and its mass is 9.3. With the band's anisotropy, the coupling adds to the polaron's mass, to first order, as α = 5.13 would in a round band. By direction and band, the masses run from about 1.6 to 11 or more, so one mass stands for them only roughly. So heavy a carrier, with so short a length, may really be a small polaron, which this model doesn't describe. The band is no ellipsoid, and by a rough estimate its warping could change the polaron's mass by over a fifth. So the polaron's mass counts as no value.", "Each band within 0.12 eV of an edge is calculated out to 0.4 Å⁻¹ from it, and interpolated smoothly between the calculated directions. The conductivity mass is from the carriers' mean squared speed in those bands, by Boltzmann's weights. Their kT is set to two fifths of the phonons' energy, so that a parabolic band's current would be carried at that energy.", "For the coupling and the range of masses, a band is taken as a parabola in each direction, which understates α and the polaron's mass where it flattens further out. Where it doesn't reach the phonons' energy, the parabola is fitted where it comes nearest to that, and is rough. In the coupling, a split-off band counts by its Boltzmann factor at 300 K, or is left out if it's over 0.04 eV away and flat in some direction. A polaron's mass is the conductivity mass times the factor that Feynman's whole solution gives for the ellipsoid that best fits its band."]}, "run_times": {"this_property": ["r²SCAN DFPT Γ-point phonons, permittivity and Born charges with their ground state (24 atoms, 48 k-points, further k-points of its own for the field's response): 36 s on 16 vCPUs (AMD EPYC).", "r²SCAN single point with band energies, 2 runs (24 atoms, 48 k-points, bands at 105 k-points): 7 to 8 s each on 16 vCPUs (AMD EPYC).", "r²SCAN single point with band energies, 3 runs (24 atoms, 48 k-points, bands at 10 k-points): 17 to 18 s each on 4 vCPUs (Intel Xeon), summing to 53 s.", "Together these used 17 vCPU-minutes."]}}